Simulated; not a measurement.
{"formula": "ZnIrCl6", "space_group": "C2", "property": "orbital make-up of the electronic states", "method": {"name": "r²SCAN+rVV10, with Löwdin's projections of the states", "program": "our DFT code", "known_error": "In our tests on 61 crystals, our DFT code and VASP agreed within 0.05 eV on a centre and 1 point on a share nine times in ten, but another choice of orbitals often changes a share by 10 to 60% of itself, and typically moves a centre by 0.1 eV, or by 0.3 for an early metal's d and 0.7 for a metal's p."}, "notes": ["Our DFT code projects the states on free atoms' orbitals, made orthogonal by Löwdin's method, and our own script averages over energy, so counts and shares are approximate.", "A shell's centre is the mean energy of the middle 80% of its filled states, over all its element's atoms, and its marks are the means around their 10% and 90% points. Its count includes its share of the bonds, so a formally empty shell has one too.", "In our tests against measurement (in arXiv:1505.05245 and arXiv:2007.11150), r²SCAN put the d states of Zn and Cd 1.6 to 3.2 eV too high.", "Energies are from the Fermi level, and states are counted down to −12 eV, or −17 for Zn 3d and Cl 3p. A shell may have gaps between its marks, so its centre is a mean and needn't be a level. Weight in a distant band can pull a mark far out, and the centre too.", "Densities of states are of both spins, and are converged to about 5%, except beside narrow peaks and in dips. Those at the Fermi level are averaged over about 0.1 eV, so beside a steep edge they take in its tail.", "The rest of the states lies in shells that aren't named, such as most elements' outer s, or in no orbital, as between the atoms. Most metals' empty p shells aren't projected on, so their neighbours' counts and shares take in part of that weight.", "These states are calculated without spin–orbit coupling, which would split Ir 5d.", "The remaining notes are on the crystal's structure and ground state.", "Without a U, r²SCAN+rVV10 can turn an insulating oxide or halide with moments into a metal.", "The magnetic orders were compared without spin–orbit coupling, which is strong on Ir, and can change which is lowest.", "r²SCAN+rVV10 can give a metal moments that are too large, or that the real one lacks, and can choose the wrong order."], "caution": "The crystal's structure or ground state is in some doubt; see the notes after the results.", "values": {"filled_shells": {"Zn 3d": {"electrons_per_atom": 10.0, "centre_eV": -5.8, "lower_mark_eV": -6.1, "upper_mark_eV": -4.4}, "Ir 5d": {"electrons_per_atom": 7.1, "centre_eV": -3.02, "lower_mark_eV": -5.4, "upper_mark_eV": -0.2}, "Cl 3p": {"electrons_per_atom": 5.4, "centre_eV": -2.85, "lower_mark_eV": -5.4, "upper_mark_eV": -1.0}}, "states_at_the_fermi_level_per_eV_per_atom": 0.59, "mean_states_per_eV_per_atom_in_ranges_from_the_fermi_level": {"−1.5 to 0 eV": 0.86, "−0.3 to 0 eV": 0.76, "0 to 0.3 eV": 0.41, "0 to 1.5 eV": 0.084}, "shares_at_the_fermi_level_percent": {"Ir 5d": 51, "Cl 3p": 47, "the rest": 1}, "states_at_the_fermi_level_per_eV_per_atom_of_its_element": {"Zn 3d": 0.021, "Ir 5d": 2.43, "Cl 3p": 0.37}}, "structure": {"cell": {"a": 6.066, "b": 10.506, "c": 5.975, "beta": 109.77}, "sites": [["Zn", "2a", 0, 0, 0], ["Ir", "2a", 0, 0.3322, 0], ["Cl", "4c", 0.2278, 0.1732, 0.2391], ["Cl", "4c", 0.2365, 0.3363, 0.766], ["Cl", "4c", 0.2414, 0.4871, 0.2375]], "relaxed_in": "r²SCAN+rVV10", "starting_structure": "a calculated one from the Open Quantum Materials Database"}, "ground_state": {"method": "r²SCAN+rVV10", "program": "our DFT code", "energy_above_hull_meV_per_atom": 0, "magnetic_order": "ferromagnetic"}, "notes_on_the_results": {"notes": ["Within 1.5 eV of the Fermi level the density of states, per eV and atom and averaged over about 0.1 eV, is highest (1.49) at −1.20 eV. It stays above half of that from −2.63 to −1.02 eV, which reaches beyond those 1.5 eV. Within 1.5 eV of the Fermi level it is lowest (0.000) at +1.40 eV.", "The remaining notes are on the crystal's structure and ground state.", "Spin–orbit coupling takes the ground state's density of states at the Fermi level from 0.59 to 0.36 per eV per atom. So large a change may come from a sharp peak, and is then unreliable."]}, "run_times": {"this_property": ["Our DFT code, r²SCAN+rVV10 single point with density of states (8 atoms, 7×7×7 k-mesh, 2,028-point k-mesh for the density of states, spin-polarised): 3.5 min on 16 vCPUs (Intel Xeon)."]}}